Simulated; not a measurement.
{"formula": "Ba2HfTiO6", "space_group": "P4mm", "property": "point defect", "of": {"defect": "N on O's site", "site": ["O", "1b", 0.5, 0.5, 0.9613]}, "method": {"name": "HSE06 supercell at one k-point, with the atoms held where r²SCAN left them after a search in PBEsol, and corrected for its size", "program": "VASP 6.6.1, with our DFT code for the band gap and the permittivities, and pydefect 0.10.1 for the correction"}, "notes": ["In such a compound of Ti, HSE06's gap may be too wide as well as too narrow, and the levels' depths err with it.", "The remaining notes are on the crystal's structure and ground state.", "The gap in r²SCAN is typically 20 to 30% too narrow, by our tests."], "caution": "Some of these results are doubtful; see the notes after them.", "structure": {"cell": {"a": 5.75, "c": 4.173}, "sites": [["Ba", "2c", 0.5, 0, 0], ["Hf", "1a", 0, 0, 0.4912], ["Ti", "1b", 0.5, 0.5, 0.529], ["O", "1a", 0, 0, 0.9874], ["O", "1b", 0.5, 0.5, 0.9613], ["O", "4d", 0.257, 0.257, 0.4826]], "relaxed_in": "r²SCAN", "starting_structure": "a calculated one, made by putting other elements into a structure from the Materials Project or the Crystallography Open Database and relaxing it with the learned potential PET-OMat"}, "values": {"host_band_gap_eV": 4.05, "stable_charges": [3, 2, -1], "further_charges_may_be_stable": true, "transition_levels": [{"charges": "+3/+2", "above_valence_band_eV": 1.17, "below_conduction_band_eV": 2.88}, {"charges": "+2/-1", "above_valence_band_eV": 1.63, "below_conduction_band_eV": 2.43}]}, "ground_state": {"method": "r²SCAN", "program": "our DFT code", "energy_above_hull_meV_per_atom": 2, "magnetic_order": "none"}, "notes_on_the_results": {"notes": ["Charges from +3 to −1 were calculated, in a supercell of 80 atoms whose images lie 11.5 Å apart. There, at one mean-value k-point, away from Γ, VASP relaxed 22 defect structures with PBEsol, and then, with r²SCAN, the best at each charge that the defect held. A relaxation stops, often at its first step in the second functional, once it is predicted to gain under 4 meV more in the first or 8 meV in the second, and that gain is counted. One that runs out of steps may have up to 50 meV left. The size correction (after Kumagai and Oba) uses a static permittivity of 24 to 56 by axis. Of three sites it is on the one that is lowest at a charge of −1, by 0.18 and 0.37 eV in PBEsol. Its other charges were started only there, and on another site its levels may differ.", "VASP then ran HSE06 on five of the defect's structures and on the perfect cell, with the atoms held. Those are the states that were stable in r²SCAN or might become so, and the hybrid hasn't tested any other charge. The valence-band top is the perfect cell's highest level, moved by r²SCAN's step from its k-point to the true top, and the gap of 4.1 eV is HSE06's by our DFT code. These values leave out spin–orbit coupling, which hardly changes the ground state's gap.", "As the Fermi level rises through the gap, the defect's charge goes from +3 to +2, then −1. (+3/+2) lies 1.17 eV above the valence-band top and 2.88 eV below the conduction-band bottom. (+2/−1) lies 1.63 eV above the valence-band top and 2.43 eV below the conduction-band bottom. It takes more than one electron at once (negative U), and there the charge +1 lies 0.23 eV higher and 0 lies 0.11 eV higher.", "Counting from the valence-band top, the study from r²SCAN's energies, in the same gap, has (+3/+2) at 1.19 eV; (+2/0) at 1.52 eV; (0/−1) at 1.61 eV.", "At a charge of −1, it has 2 Ti at 1.81 to 2.13 Å, where O had 1 Ti at 1.80 Å. At a charge of +2, with one unpaired electron and 63% of the atoms' spin on one N, it has 1 O at 1.37 Å and 1 Ti at 1.96 Å, where O had 1 Ti at 1.80 Å, and lies 1.4 Å off the site. At a charge of +3, with two unpaired electrons and 83% of the atoms' spin on one N and one O, it has 1 O at 1.28 Å, where O had 1 Ti at 1.80 Å (of which 1 Ti is now 2.13 Å away), and lies 1.5 Å off the site.", "At a charge of +3, HSE06 leaves a force of 1.0 eV/Å, net of any in the perfect cell, on an atom, so that state might gain up to some tenths of an eV by relaxing.", "No charge more positive than +3 was calculated, though it may reach one, so a level may be missing. Each charge's spin was chosen at a k-point that splits degenerate levels, and in PBEsol unless another came close there, so a higher one may be the true one. Only the nearest neighbours are listed, so longer bonds may be left out."], "on_the_method": {"known_error": "Only two deep acceptors' levels were checked, which were 0.06 and 0.13 eV deeper than measured."}}, "run_times": {"this_property": ["Our DFT code, r²SCAN single point (10 atoms, 72 k-points): 6 s on 4 vCPUs (AMD EPYC 9R45).", "Our DFT code, HSE06 single point with band energies (10 atoms, 64 k-points, bands at 1 k-point): 40 s on 16 vCPUs (AMD EPYC).", "Our DFT code, r²SCAN single point with band energies (10 atoms, 175 k-points, bands at 4 k-points): 6 s on 4 vCPUs (AMD EPYC 9R45).", "Our DFT code, r²SCAN DFPT Γ-point phonons, permittivity and Born charges with their ground state (10 atoms, 175 k-points, further k-points of its own for the field's response): 68 s on 4 vCPUs (AMD EPYC 9R45).", "pydefect, finite-size charge corrections, 28 runs: 2 to 3 s each on 4 vCPUs, summing to 65 s.", "Its runs, timed or not, include those on the perfect crystal, and the semilocal search for the defect's structures."]}}